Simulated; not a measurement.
{"formula": "AgCdCl4", "space_group": "P2_1/c", "property": "band gap", "method": {"name": "HSE06, without phonons or spin–orbit coupling", "program": "dft", "known_error": "We have no test on such magnets, and in our tests on 44 magnetic insulators of 3d metals HSE06 missed the measured gap by 0.7 eV on average."}, "notes": ["Whether the gap is direct is judged in the zone of the magnetic cell, which is twice as large as the crystal's primitive cell and folds its bands.", "The remaining notes are on the crystal's structure and ground state.", "r²SCAN+rVV10 can choose the wrong magnetic order, or give one to a crystal that really has none."], "structure": {"cell": {"a": 6.466, "b": 3.884, "c": 12.987, "beta": 118.08}, "sites": [["Ag", "2a", 0, 0, 0], ["Cd", "2d", 0.5, 0, 0.5], ["Cl", "4e", 0.2028, 0.0036, 0.8773], ["Cl", "4e", 0.2954, 0.5803, 0.1285]], "relaxed_in": "r²SCAN+rVV10", "starting_structure": "a calculated one from the Alexandria database"}, "values": {"band_gap_eV": 1.53, "gap_type": "indirect, but nearly direct", "least_direct_gap_eV": 1.56, "sizes_of_the_largest_moments_within_atomic_spheres_μB": {"Ag": 0.42, "Cl": 0.13}}, "ground_state": {"method": "r²SCAN+rVV10", "program": "dft", "energy_above_hull_meV_per_atom": 17, "band_gap_eV": 0.57, "magnetic_order": "antiferromagnetic"}, "run_times": {"this_property": ["HSE06 single point with band energies (24 atoms, 18 k-points, bands at 7 k-points, spin-polarised): 54 s on 32 vCPUs (AMD EPYC)."]}}